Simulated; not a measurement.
{"formula": "Y3ScO6", "space_group": "R-3", "property": "a calculation that gave no result", "of": {"calculation": "a search for hops in a learned potential", "settings": {"ion": "Y", "by": "vacancy"}}, "method": {"name": "a search for hops in a learned potential, for the crystal as relaxed in r²SCAN", "program": "UPET 0.3.1, and the DFT code"}, "notes": ["The remaining notes are on the crystal's structure and ground state.", "The gap in r²SCAN is typically 20 to 30% too narrow, by our tests."], "structure": {"cell": {"a": 9.444, "c": 10.956}, "sites": [["Y", "18f", 0.0412, 0.267, 0.2058], ["Sc", "3a", 0, 0, 0], ["Sc", "3b", 0, 0, 0.5], ["O", "18f", 0.0278, 0.1856, 0.8797], ["O", "18f", 0.0274, 0.2092, 0.4033]], "relaxed_in": "r²SCAN", "starting_structure": "a calculated one from the Materials Cloud three-dimensional crystals database, as copied in the data set Massive Atomic Diversity"}, "ground_state": {"method": "r²SCAN", "program": "dft", "energy_above_hull_meV_per_atom": 0, "magnetic_order": "none"}, "notes_on_the_results": {"notes": ["No barrier is given for Y by vacancies, since the search in the learned potential failed to reach the saddle of a hop that may decide the barrier, and a second search, in PET-OMat, gave no sound path either. So DFT had no sound path to calculate. The search ran in the learned potential PET-MAD, in a supercell of 60 atoms that repeats every 9.4 Å, with the crystal's lattice held. The vacancy and its saddles were then relaxed again in a cell of 180 atoms (14.5 Å), whose energies are given. The potential has no notion of charge. Energies are counted from the vacancy's lowest form. The lowest hops are one of 4.07 Å along ⟨1 −2 0⟩, with its saddle at 2.25 eV; one of 3.47 Å along ⟨−1 1 2⟩, at 2.47 eV; one of 3.51 Å, at 2.54 eV; one of 3.49 Å, at 2.58 eV; one of 4.79 Å, at 3.37 eV. Of 6 candidate hops, 5 were followed to a saddle. As the potential relaxes them, without DFT, the hops that it followed to a saddle cross the crystal in the ab plane at 2.47 eV, which is at best an upper limit. That figure doesn't count as a value. Halfway along, and roughly relaxed by the potential in the smaller cell, one hop whose saddle wasn't reached lies at 2.47 eV. The search broke down there, so that is no result. Its band had its highest image at 2.51 eV when given up, which is no result either. The search was then repeated with PET-OMat as the potential. As the potential relaxes them, without DFT, the hops that it followed to a saddle cross the crystal along c at 2.25 eV, which fails a check and may be far off. That figure doesn't count as a value. Halfway along, and roughly relaxed by the potential in the smaller cell, one hop whose saddle wasn't reached lies at 2.20 eV. The search broke down there, so that is no result. Its band had its highest image at 3.70 eV when given up, which is no result either. Every barrier, place, length and energy here, but the perfect crystal's, comes from structures that the learned potential relaxed and DFT didn't. Fixed settings of the search for hops, unless a run says otherwise: BFGS relaxes the defect's forms to 0.015 eV/Å or for 150 steps, whichever comes first. A band starts with 5 to 9 images between its ends, and has springs of 1 eV/Å² and the improved tangent. FIRE moves it to 0.3 eV/Å or for 25 steps, and then, with its top image climbing and looser limits for the others, to 0.04 eV/Å or for 80 steps. A band that passes a resting place is split there. A top image that hasn't settled is then moved on its own, by BFGS. A hop is given up if its ends relax to other places, if over 0.12 eV/Å is left on its top image, or if an atom jumps over 2.2 Å between images. In a larger cell BFGS relaxes each form and saddle to 0.01 eV/Å or for 110 steps, with a saddle kept from moving along its band. Any band still running 120 minutes into the search is stopped, and so is any relaxation at 180 minutes. Within one search, any second potential only recalculates the energies, with no atom moved, and its figures aren't given here."]}, "run_times": {"this_calculation": ["The learned potential PET-MAD, relaxations and nudged elastic bands for a vacancy's hops (59 atoms, at least 5 paths, minima and saddles relaxed again with 179 atoms): 9.5 min on 16 vCPUs (Intel Xeon).", "The learned potential PET-OMat, relaxations and nudged elastic bands for a vacancy's hops (59 atoms, at least 5 paths, minima and saddles relaxed again with 179 atoms): 8.2 min on 16 vCPUs (AMD EPYC).", "Together these used 4.7 vCPU-hours."]}}